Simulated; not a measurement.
{"formula": "Sc2O3", "space_group": "C2/m", "property": "lattice thermal conductivity", "of": {"temperature_K": 300}, "method": {"name": "the phonons' Boltzmann equation with three-phonon, four-phonon and isotope scattering, and wave-like tunnelling between branches, on forces from r²SCAN", "program": "The DFT code, phono3py 4.13 and FourPhonon 1.3, with our own scripts for the force constants", "known_error": "In our test of r²SCAN near 300 K on 44 crystals that are bonded in three dimensions, it lay typically 13% above single crystals' measured values and 50% above polycrystals', and one in ten was off by a factor of 2."}, "notes": ["The conductivity is a mean over directions, for the perfect lattice as it is at 0 K, whether or not that survives to this temperature.", "The force constants were fitted to the forces in 92 randomly displaced supercells, with Born charges found by perturbation theory with r²SCAN.", "The strongest bonds set the cubic forces' share, which says little of a loosely held atom.", "The carriers' medians are weighted by the heat that each mode carries, and that of the free path needn't be the product of the other two. These medians follow whichever modes still carry the heat, so more scattering can raise them.", "Branches are counted from the lowest at each wavevector.", "The phonons' mesh has 450 wavevectors, and a listed mode's share of the heat is that of all its equivalent wavevectors together. The modes nearest Γ also stand for the longer waves that the mesh misses, so their shares, and those of the lowest frequencies, depend on the mesh.", "Tunnelling between branches is in the conductivity, and is left out of the shares of the heat and of the medians. Tunnelling isn't calculated again for any figure in grains, with one isotope or without four-phonon scattering.", "The grains' walls are taken to scatter every phonon.", "Wavevectors q are in the reciprocal axes of the conventional cell.", "The remaining notes are on the crystal's structure and ground state.", "The gap in r²SCAN is typically 20 to 30% too narrow, by our tests."], "caution": "The crystal's structure or ground state is in some doubt; see the notes after the results.", "values": {"conductivity_W_per_m_K": 6.1, "conductivity_by_axis_W_per_m_K": {"a": 5.3, "b": 7.9, "c": 5.2}, "isotopically_pure_conductivity_W_per_m_K": 6.1, "conductivity_in_100_nm_grains_W_per_m_K": 4.8, "lattice_thermal_diffusivity_mm2_per_s": 2.2, "isochoric_heat_capacity_MJ_per_m3_K": 2.84, "heat_carriers": {"median_free_path_nm": 15, "median_speed_km_per_s": 4.4, "median_lifetime_ps": 3.2, "percent_of_heat_capacity_that_carries_half_the_heat": 0.85}, "frequency_below_which_heat_is_carried_cm-1": {"50%": 98, "90%": 292}, "percent_of_heat_by_frequency_cm-1": {"0 to 50": 17, "50 to 100": 35, "100 to 150": 12, "150 to 200": 11, "200 to 250": 9, "250 to 300": 6, "300 to 350": 2, "350 to 400": 2, "over 400": 5}, "percent_of_heat_by_branch": {"1": 15, "2": 27, "3": 19, "4": 4, "5": 2, "6": 3, "7 to 45": 31}, "modes_that_carry_the_most_heat": [{"branch": 2, "at": "q = (1/3, 0, 0)", "equivalent_wavevectors": 2, "frequency_cm-1": 47, "speed_km_per_s": 5.4, "lifetime_ps": 47, "percent_of_heat": 5.7}, {"branch": 2, "at": "q = (0, 1/15, 0)", "equivalent_wavevectors": 2, "frequency_cm-1": 38, "speed_km_per_s": 5.4, "lifetime_ps": 56, "percent_of_heat": 5.1}, {"branch": 3, "at": "q = (0, 0, 1/5)", "equivalent_wavevectors": 2, "frequency_cm-1": 81, "speed_km_per_s": 9.3, "lifetime_ps": 10, "percent_of_heat": 3.6}, {"branch": 3, "at": "q = (0, 1/15, 0)", "equivalent_wavevectors": 2, "frequency_cm-1": 62, "speed_km_per_s": 8.8, "lifetime_ps": 14, "percent_of_heat": 3.3}, {"branch": 3, "at": "q = (0, 1/15, 1/5)", "equivalent_wavevectors": 4, "frequency_cm-1": 91, "speed_km_per_s": 8.3, "lifetime_ps": 5.0, "percent_of_heat": 2.2}, {"branch": 2, "at": "q = (0, 1/15, 1/5)", "equivalent_wavevectors": 4, "frequency_cm-1": 60, "speed_km_per_s": 5.5, "lifetime_ps": 9.8, "percent_of_heat": 2.0}, {"branch": 1, "at": "q = (0, 1/15, 1/5)", "equivalent_wavevectors": 4, "frequency_cm-1": 51, "speed_km_per_s": 5.0, "lifetime_ps": 12, "percent_of_heat": 1.9}, {"branch": 3, "at": "q = (1/3, 1/15, 0)", "equivalent_wavevectors": 4, "frequency_cm-1": 98, "speed_km_per_s": 8.5, "lifetime_ps": 4.0, "percent_of_heat": 1.9}], "heat_capacity_weighted_anharmonic_linewidth_percent_of_frequency": 2.7, "cubic_forces_at_classical_thermal_displacements_percent_of_harmonic": 13, "four_phonon_percent_of_heat_carrying_phonons_scattering": 9, "tunnelling_percent_of_conductivity": 14}, "measured": ["Measured on Sc2O3 (Ia-3): thermal conductivity 18 W/(m K) (295 K).", "Measured on Sc2O3 (bixbyite, Ia-3): thermal conductivity 17 W/(m K) (298 K).", "Measured on Sc2O3 (Ia-3): thermal conductivity 18 W/(m K) (single crystal, undoped).", "Measured on Sc2O3 (Ia-3): thermal conductivity 17 W/(m K) (polycrystal, 300 K)."], "structure": {"cell": {"a": 13.244, "b": 3.192, "c": 7.995, "beta": 100.61}, "sites": [["Sc", "4i", 0.1358, 0, 0.4867], ["Sc", "4i", 0.1917, 0, 0.1365], ["Sc", "4i", 0.4689, 0, 0.184], ["O", "2a", 0, 0, 0], ["O", "4i", 0.033, 0, 0.6586], ["O", "4i", 0.2907, 0, 0.3785], ["O", "4i", 0.3263, 0, 0.0349], ["O", "4i", 0.3741, 0, 0.7206]], "relaxed_in": "r²SCAN", "starting_structure": "a calculated one from the Open Quantum Materials Database"}, "ground_state": {"method": "r²SCAN", "program": "dft", "energy_above_hull_meV_per_atom": 66, "magnetic_order": "none"}, "notes_on_the_results": {"notes": ["The conductivity would be 10% higher without four-phonon scattering, and unchanged in the relaxation-time approximation.", "Our own correction for the longest sound waves, which phono3py's mesh samples poorly, gives 13% of the conductivity.", "A separate calculation of its harmonic spectrum, by frozen waves, found no imaginary mode at its own wavevectors.", "The remaining notes are on the crystal's structure and ground state.", "The crystal lies 66 meV per atom above another structure of this formula, a measured one (COD 4501808) in space group Ia-3."]}, "run_times": {"this_property": ["Drawing of randomly displaced supercells: 2 s on 4 vCPUs (AMD EPYC).", "r²SCAN single point, 42 runs: from 9 s (60 atoms, 2×2×2 k-mesh) to 28 s (75 atoms, 8 k-points) on 16 vCPUs, summing to 9.4 min.", "r²SCAN single point, 54 runs: from 13 s (45 atoms, 2×2×2 k-mesh) to 46 s (75 atoms, 4 k-points) on 4 vCPUs, summing to 21 min.", "r²SCAN DFPT permittivity and Born charges with their ground state (15 atoms, 60 k-points, 60-point k-mesh for the density and further k-points of its own for the field's response): 8 s on 16 vCPUs (AMD EPYC).", "phono3py and FourPhonon, phonon Boltzmann transport with three-phonon scattering and randomly sampled four-phonon processes, after a fit of force constants to given forces (15 atoms, 450 three-phonon q-points): 4.0 min on 16 vCPUs (AMD EPYC).", "Together these used 5.0 vCPU-hours."]}}